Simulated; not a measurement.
{"formula": "Cu3VS4", "space_group": "P-43m", "property": "the optical frequencies, with the atoms that move in each", "method": {"name": "lattice dynamics at Γ, starting from the crystal as relaxed in r²SCAN+D3", "program": "our DFT code", "run_in": "r²SCAN+D3", "as_run": ["Our DFT code calculated the vibrations at Γ by perturbation theory in r²SCAN+D3, for the relaxed crystal."], "in_general": "The harmonic frequencies at the zone centre of the primitive cell are calculated in the ground state's own method and magnetic order, for a metal or an insulator. They leave out the longitudinal shift, anharmonicity and the rest of the zone, so they can't show that a crystal is stable. Against 15 or more crystals' measurements, r²SCAN's and HSE06's highest frequency was typically 2 or 3% off, more if soft. Our DFT code gives the force constants, or VASP the forces on displaced atoms, from which our own scripts take them. The scripts impose the crystal's symmetry and the acoustic sum rule, and find the modes."}, "notes": ["Our DFT code calculated the vibrations at Γ by perturbation theory in r²SCAN+D3, for the relaxed crystal."], "values": {"lowest_optical_vibration_at_Γ_in_cm⁻¹": 93, "highest_vibration_at_Γ_without_the_longitudinal_shift_in_cm⁻¹": 453}, "structure": {"cell": {"a": 5.325}, "sites": [["Cu", "3c", 0, 0.5, 0.5], ["V", "1b", 0.5, 0.5, 0.5], ["S", "4e", 0.2609, 0.2609, 0.2609]], "relaxed_in": "r²SCAN+D3", "starting_structure": "a measured one from the Crystallography Open Database"}, "notes_on_the_results": {"notes": ["Optical vibrations at Γ in cm⁻¹, each with the element that has the largest share of its kinetic energy: 93 (×3, 84% Cu), 164 (×3, 91% Cu), 218 (×3, 37% Cu), 284 (×3, 84% S), 301 (×3, 81% S), 321 (×2, 100% S), 396 (100% S), 453 (×3, 51% V). In a polar crystal these are the transverse frequencies.", "Each element's frequency in cm⁻¹, if one of its atoms moved in every primitive cell, all in step, with the other atoms held, as a root mean square over sites and directions: Cu 168, V 347 and S 307. The root mean square of all the frequencies at Γ, with the three acoustic ones as zero, is 269 cm⁻¹."]}, "run_times": {"this_calculation": ["Our DFT code, r²SCAN+D3 DFPT Γ-point phonons with their ground state (8 atoms, 5×5×5 k-mesh): 26 s on 16 vCPUs (AMD EPYC)."]}}